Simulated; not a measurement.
{"formula": "Zr2Si", "space_group": "I4/mcm", "property": "dilute substitutional solute", "of": {"solute": "C", "on_the_site_of": "Si"}, "method": {"name": "r²SCAN supercell, relaxed in a fixed cell and corrected for its strain", "program": "dft", "known_error": "In pure non-magnetic metals, plain r²SCAN missed 22 measured heats of solution by 0.13 eV on average and up to 0.5, 32 changes of volume by 0.6 Å³ and up to 3.8, with transition metals' the worst, and 18 bindings with a vacancy by 0.07 eV and up to 0.2, and all three heats at saturation were 0.3 to 0.7 eV too high; no compound was checked."}, "notes": ["One atom of C took the place of one of Si in a supercell of 48 atoms that repeats every 10.6 Å, and the atoms were relaxed in the fixed cell."], "structure": {"cell": {"a": 6.628, "c": 5.298}, "sites": [["Zr", "8h", 0.1575, 0.6575, 0], ["Si", "4a", 0, 0, 0.25]], "relaxed_in": "r²SCAN", "starting_structure": "a measured one from the Crystallography Open Database"}, "values": {"replaces": "Si", "heat_of_solution_from_its_element_eV": 0.17, "chemical_potential_of_the_replaced_atom_for_that_heat_from_its_element_eV": -2.48, "heat_of_solution_at_saturation_eV": 2.4, "change_of_volume_Å3_per_solute_atom": -10.5, "strongest_binding_with_a_neighbouring_vacancy_that_is_not_rare_at_that_chemical_potential_eV": 0.51, "that_vacancy_is_of": "Si"}, "ground_state": {"method": "r²SCAN", "program": "dft", "energy_above_hull_meV_per_atom": 0, "magnetic_order": "none"}, "notes_on_the_results": {"notes": ["Its heat of solution on Si is 0.17 eV, counted from graphite (space group P6_3/mmc). That is for the growth of the host that favours the solute most, with a chemical potential, counted from the element at 0 K, of −2.48 eV for Si, in equilibrium with elemental Zr. At saturation the heat on Si is 2.40 eV, with chemical potentials, counted from the elements at 0 K, of −2.18 eV for C and −2.44 eV for Si, in equilibrium with solid Zr₂C (structure by analogy). That heat depends on how stable solid Zr₂C really is, for which only a predicted structure was used. The higher the heat at saturation, the less dissolves there. The other elements' sites weren't calculated, and may be cheaper.", "Relaxing moves the nearest atoms: 2 Si by between 0.04 Å inwards and 0.11 Å outwards; 8 Zr by 0.09 Å inwards. The C ends 0.45 Å off the site, and as nearest neighbours has 2 Si at 2.16 to 3.21 Å and 8 Zr at 2.56 to 2.98 Å. By the cell's stress and the host's bulk modulus, each atom of C would shrink the crystal by 10.5 Å³, or 54% of a mean atom's volume. For the fixed cell's strain, 0.03 eV has been taken off its energy there. This state has no moments, and no run started with one on the solute.", "Its binding energy with a vacancy of Si at 2.65 Å is 0.51 eV, so they attract. There the C, which is on Si, moves 0.04 Å towards the empty site. With other neighbours it is 0.35 eV for Zr at 2.83 Å. Each is counted from the solute and the vacancy in cells of their own, with every cell corrected for its strain. A lone vacancy takes 1.15 eV on Si and 4.51 eV on Zr, in the growth for which the heat of solution is given. A kind that takes over 0.3 eV more than the cheapest is rare, and its binding doesn't count.", "No site between the atoms was calculated, and C usually prefers one in a metal. Each cell was relaxed again after the C, or a lone vacancy's neighbour, had been pushed 0.3 Å off its place, so that no symmetry could hold it. That lowered the cell's energy by 0.06 eV for the lone C on Si, and the results above are for that form. A lower form may still have been missed. Zero-point motion and the entropy of vibrations are left out."]}, "run_times": {"this_property": ["Choice of a supercell: 3 s on 16 vCPUs (AMD EPYC).", "r²SCAN single point, 3 runs (6 atoms, 1,536 k-points): 14 to 15 s each on 4 vCPUs (AMD EPYC), summing to 43 s.", "r²SCAN single point, 12 runs: from 34 s (48 atoms, 3×3×3 k-mesh, spin-polarised) to 12 min (47 atoms, 192 k-points, spin-polarised) on 16 vCPUs (AMD EPYC), summing to 29 min.", "r²SCAN relaxation in a fixed cell, 18 runs (3×3×3 k-mesh): from 21 s (48 atoms, 4 steps) to 3.2 min (47 atoms, spin-polarised, 5 steps) on 16 vCPUs (AMD EPYC), summing to 19 min.", "Together these used 13 vCPU-hours.", "Its runs, timed or not, include those on the perfect crystal, but not any shared ones behind its elements' energies and its competing phases."]}}